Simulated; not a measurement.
{"material": "amorphous SiO₂/largely crystalline HfO₂ with an oxide layer of 50% Ga and 50% Lu", "family": "dipole layers between amorphous silica and largely crystalline hafnia", "design": {"dopant": "Ga", "codopant": "Lu", "share": 50}, "added_cations_1e14_per_cm2": {"Ga": 3.63, "Lu": 3.63}, "method": "Learned potentials made this structure. NEP89 quenched the two films, and PET-MAD relaxed them, and then, with every mass set to 25 u, melted the middle of the stack at 5000 K, held it at 3200 K for 4.5 ps, cooled it to 1400 K in 9 ps and then to 100 K, and relaxed it. r²SCAN at 500 eV (PAW, Γ point, dipole correction) then relaxed it for up to 12 steps, towards 0.12 eV/Å. Atoms tagged 0 stayed where the potentials put them, and those tagged 2 moved as one body. The undoped stacks' and crystalline oxides' values were calculated beforehand in the DFT code, with the same PAW files. A threshold shift is the vacuum step of a blank, which is the same stack with a layer of HfO₂, less this stack's.", "check_against_measurements": "This method missed its check: for six elements, differences between mean shifts were 0.32 V off, where 0.25 was allowed and predicting no change gives 0.44. That supports a large change's direction, and not its size. The other quantities are unchecked. No measured shift was compared for Ga. No measured shift was compared for Lu.", "limits": "There is no silicon channel, gate metal or fixed charge, and the layer was put at the interface by hand. The potentials have no explicit long-range electrostatics. PET-MAD's energies favour large dipoles more than r²SCAN's do, so it probably exaggerates differences between layers. The slab's free faces can set its gap. The melt's height is fixed by an assumed volume for each oxide, which the added thickness mostly repeats.", "note": "This is one small glass. Its step scatters from glass to glass by 0.6 to 1.2 V, depending on the layer, so only the mean of many is a prediction. A state's shares are as the DFT code divides it among the atoms, and another division would give other shares.", "zero_of_the_shifts": "The blank only adds HfO₂ to HfO₂, which should shift nothing, yet its vacuum step lies 0.26 ± 0.05 V from that of the stack with no layer, for an unknown cause. So the zero of these shifts is unsure by about that much, and those from the blank were mostly more negative than the measured ones.", "threshold_shift_of_all_cells_V": {"mean": 0.022, "standard_error": 0.071, "cells": 127, "mean_from_the_stack_with_no_layer": 0.288}, "r2SCAN": {"vacuum_step_hafnia_less_silica_eV": -0.762, "slab_gap_eV": 3.847, "highest_filled_state_shares": {"O": 0.95, "Si": 0.0, "Hf": 0.05, "Lu": 0.0, "Ga": 0.0}, "lowest_empty_state_shares": {"O": 0.56, "Si": 0.04, "Hf": 0.2, "Lu": 0.04, "Ga": 0.16}, "threshold_shift_V": -0.831, "largest_force_left_eV_per_angstrom": 0.293, "dopants": {"Ga": {"effective_coordination_number": 4.55, "oxygen_bond_angstrom": 1.921, "share_of_its_oxygens_on_Si": 0.35, "share_of_its_oxygens_on_Hf": 0.82}, "Lu": {"effective_coordination_number": 4.95, "oxygen_bond_angstrom": 2.214, "share_of_its_oxygens_on_Si": 0.38, "share_of_its_oxygens_on_Hf": 0.69}}, "Si_O_Si_bridges": 41, "oxygens_on_one_Si": 14, "O_O_bonds": 0}, "structure_from_the_learned_potentials": {"cell_angstrom": [10.5, 10.5, 29.0], "elements": "O O O Si O O Si O O Si Si Si O O Si Si O Si O Si O Si Si Si O O Si O Si O O O Si Si O O Si O O Si O O Si O O O O O O O O O O Si O Si Si O O Si O O O O O O O O Si O O O O O O O Hf Hf Hf Hf Hf Hf O Hf O Hf O O O O Hf O Hf O O O Hf O O Hf O O O O O O Hf Hf O O O O Hf Hf O O O O O O O O O O Hf O O O O O Hf Hf Hf Hf O Hf O Hf O O O O O Hf Lu O Lu O Ga O Lu O O O Ga Ga O O O Lu O Ga O O", "tags": "10010000100000111011110111110010001010000100001011110011000110000111010121122221211111121222112222112211111121212121211121222121221122221212122111111111111111111111", "positions_angstrom": [[0.02, 2.056, 13.419], [1.394, 6.51, 7.581], [8.62, 4.161, 5.324], [9.923, 7.769, 11.116], [8.257, 10.079, 8.864], [5.277, 7.773, 5.796], [3.845, 8.242, 6.364], [9.301, 0.424, 6.762], [5.5, 7.846, 10.51], [4.896, 7.31, 9.074], [1.675, 0.043, 8.95], [8.517, 4.153, 8.452], [9.757, 8.275, 7.495], [2.667, 0.768, 7.912], [8.214, 10.187, 10.498], [6.046, 1.315, 11.344], [6.639, 2.177, 12.54], [6.628, 7.547, 6.65], [3.999, 6.042, 9.699], [3.193, 1.412, 11.027], [3.758, 2.336, 9.839], [5.84, 7.078, 11.904], [4.367, 3.67, 6.367], [1.852, 8.09, 12.66], [8.977, 0.872, 11.256], [9.592, 6.34, 11.868], [8.416, 5.195, 11.481], [4.463, 3.264, 15.109], [2.022, 5.938, 6.199], [6.277, 7.185, 8.216], [8.603, 8.649, 10.958], [3.202, 4.806, 6.232], [3.911, 0.792, 6.902], [8.727, 9.536, 7.413], [6.295, 2.27, 9.99], [3.847, 7.892, 7.968], [1.568, 2.184, 13.593], [3.892, 2.138, 5.944], [4.679, 3.568, 7.956], [0.535, 7.675, 8.302], [0.061, 2.708, 6.493], [9.016, 4.024, 12.396], [7.195, 4.681, 5.994], [7.486, 8.92, 6.582], [1.434, 8.998, 8.546], [0.747, 5.16, 5.482], [7.028, 8.542, 15.617], [3.81, 9.864, 6.121], [0.026, 7.18, 9.739], [6.669, 10.364, 10.98], [5.944, 8.054, 13.161], [1.778, 3.642, 14.401], [7.202, 4.192, 7.532], [10.064, 4.243, 6.144], [7.044, 5.977, 11.848], [3.279, 6.06, 11.175], [5.148, 2.332, 8.884], [7.341, 6.294, 5.933], [0.371, 0.977, 8.748], [8.116, 2.426, 16.474], [2.269, 0.205, 10.442], [2.702, 7.331, 5.609], [9.688, 4.899, 7.595], [8.979, 2.593, 8.568], [5.714, 4.137, 5.516], [2.132, 5.02, 11.557], [4.576, 5.997, 12.293], [8.349, 4.848, 9.898], [9.943, 1.676, 7.617], [2.756, 7.589, 11.411], [5.21, 1.019, 7.898], [2.518, 9.22, 13.55], [10.115, 0.75, 23.676], [8.341, 9.729, 17.996], [1.661, 1.317, 17.983], [1.366, 3.143, 21.66], [3.118, 4.56, 22.142], [1.366, 1.898, 23.248], [8.371, 7.142, 23.251], [8.559, 1.805, 13.083], [6.618, 4.561, 22.141], [10.26, 0.297, 18.093], [5.168, 9.504, 17.751], [6.668, 5.319, 17.861], [2.883, 6.434, 20.105], [3.357, 10.413, 18.042], [6.992, 1.927, 19.539], [8.377, 8.392, 21.669], [9.955, 6.894, 15.572], [1.367, 5.671, 21.861], [10.118, 9.806, 22.154], [1.369, 8.392, 21.668], [1.143, 3.083, 19.446], [8.029, 3.665, 17.589], [10.121, 8.439, 23.631], [3.117, 8.441, 23.624], [8.367, 1.895, 23.246], [3.115, 3.193, 23.616], [10.1, 7.065, 19.683], [8.789, 8.096, 16.484], [10.116, 3.191, 23.622], [4.866, 0.422, 21.857], [1.971, 6.907, 17.806], [9.972, 1.863, 19.414], [6.832, 9.478, 20.081], [7.914, 7.04, 18.015], [1.455, 7.723, 19.654], [2.699, 2.807, 16.174], [4.869, 5.675, 21.853], [0.121, 9.105, 16.925], [6.614, 3.192, 23.612], [3.14, 3.844, 19.911], [3.115, 9.809, 22.15], [6.541, 0.183, 18.57], [3.122, 5.998, 23.669], [6.732, 4.443, 19.897], [8.369, 0.419, 21.862], [2.547, 9.46, 19.555], [3.07, 9.2, 16.28], [10.122, 4.258, 19.948], [3.116, 0.752, 23.672], [8.088, 0.039, 13.829], [1.365, 0.42, 21.863], [4.864, 3.148, 21.658], [6.616, 9.81, 22.15], [4.607, 1.107, 19.133], [6.618, 5.998, 23.669], [4.91, 4.035, 17.926], [8.373, 3.143, 21.66], [8.369, 5.672, 21.857], [8.586, 8.314, 19.628], [5.151, 2.965, 19.61], [4.865, 1.898, 23.242], [4.87, 7.145, 23.248], [10.118, 5.996, 23.674], [10.118, 4.558, 22.146], [6.284, 5.786, 15.947], [1.369, 7.143, 23.252], [1.952, 3.979, 17.642], [6.62, 8.44, 23.622], [10.116, 9.66, 19.906], [4.868, 8.397, 21.665], [6.614, 0.752, 23.67], [3.335, 5.52, 18.455], [0.616, 5.005, 12.996], [2.208, 1.234, 14.761], [1.509, 7.552, 15.843], [3.952, 1.33, 16.586], [5.482, 1.723, 15.481], [4.528, 0.863, 11.734], [4.874, 5.245, 14.509], [7.85, 2.769, 14.928], [6.763, 1.461, 16.79], [2.349, 2.16, 12.192], [6.682, 9.488, 14.057], [8.486, 3.114, 19.68], [5.173, 0.123, 14.526], [3.603, 6.412, 15.599], [5.071, 6.58, 18.238], [5.096, 7.778, 16.49], [0.464, 8.614, 11.992], [3.355, 10.236, 14.768], [1.471, 6.84, 13.648], [9.424, 1.534, 16.766]]}, "structure_after_r2SCAN": {"cell_angstrom": [10.5, 10.5, 29.0], "elements": "O O O Si O O Si O O Si Si Si O O Si Si O Si O Si O Si Si Si O O Si O Si O O O Si Si O O Si O O Si O O Si O O O O O O O O O O Si O Si Si O O Si O O O O O O O O Si O O O O O O O Hf Hf Hf Hf Hf Hf O Hf O Hf O O O O Hf O Hf O O O Hf O O Hf O O O O O O Hf Hf O O O O Hf Hf O O O O O O O O O O Hf O O O O O Hf Hf Hf Hf O Hf O Hf O O O O O Hf Lu O Lu O Ga O Lu O O O Ga Ga O O O Lu O Ga O O", "tags": "10010000100000111011110111110010001010000100001011110011000110000111010121122221211111121222112222112211111121212121211121222121221122221212122111111111111111111111", "positions_angstrom": [[0.185, 2.041, 13.547], [1.394, 6.51, 7.581], [8.62, 4.161, 5.324], [10.016, 7.774, 11.13], [8.257, 10.079, 8.864], [5.277, 7.773, 5.796], [3.845, 8.242, 6.364], [9.301, 0.424, 6.762], [5.588, 7.809, 10.497], [4.896, 7.31, 9.074], [1.675, 0.043, 8.95], [8.517, 4.153, 8.452], [9.757, 8.275, 7.495], [2.667, 0.768, 7.912], [8.291, 10.188, 10.477], [6.134, 1.364, 11.355], [6.83, 2.228, 12.502], [6.628, 7.547, 6.65], [4.089, 5.962, 9.616], [3.241, 1.389, 11.0], [3.768, 2.321, 9.809], [5.892, 6.982, 11.857], [4.367, 3.67, 6.367], [2.137, 8.202, 12.408], [9.153, 0.899, 11.072], [9.626, 6.373, 11.91], [8.527, 5.164, 11.5], [5.017, 3.003, 14.799], [2.022, 5.938, 6.199], [6.277, 7.185, 8.216], [8.7, 8.68, 10.995], [3.202, 4.806, 6.232], [3.911, 0.792, 6.902], [8.727, 9.536, 7.413], [6.312, 2.288, 9.978], [3.847, 7.892, 7.968], [1.754, 2.13, 13.558], [3.892, 2.138, 5.944], [4.679, 3.568, 7.956], [0.535, 7.675, 8.302], [0.061, 2.708, 6.493], [9.163, 4.006, 12.409], [7.195, 4.681, 5.994], [7.486, 8.92, 6.582], [1.434, 8.998, 8.546], [0.747, 5.16, 5.482], [7.793, 8.163, 15.203], [3.81, 9.864, 6.121], [0.03, 7.163, 9.734], [6.777, 10.41, 11.031], [6.086, 7.904, 13.146], [2.122, 3.543, 14.346], [7.202, 4.192, 7.532], [10.064, 4.243, 6.144], [7.072, 5.796, 11.948], [3.299, 6.007, 11.069], [5.148, 2.332, 8.884], [7.341, 6.294, 5.933], [0.371, 0.977, 8.748], [8.63, 1.904, 16.268], [2.348, 0.16, 10.412], [2.702, 7.331, 5.609], [9.688, 4.899, 7.595], [8.979, 2.593, 8.568], [5.714, 4.137, 5.516], [2.126, 5.056, 11.557], [4.616, 5.943, 12.159], [8.395, 4.843, 9.915], [9.943, 1.676, 7.617], [2.848, 7.589, 11.081], [5.21, 1.019, 7.898], [2.962, 9.388, 13.054], [10.88, 0.17, 23.342], [9.01, 9.204, 17.652], [2.274, 0.818, 17.744], [2.131, 2.563, 21.326], [3.884, 3.98, 21.808], [2.131, 1.318, 22.914], [9.137, 6.562, 22.917], [8.83, 1.759, 12.868], [7.383, 3.981, 21.807], [10.88, -0.179, 17.726], [5.807, 9.037, 17.352], [7.333, 4.857, 17.483], [3.623, 6.024, 19.808], [4.022, 10.003, 17.658], [7.681, 1.369, 19.259], [9.142, 7.812, 21.335], [10.587, 6.253, 15.097], [2.133, 5.091, 21.527], [10.884, 9.226, 21.82], [2.134, 7.812, 21.334], [1.866, 2.529, 19.136], [8.689, 3.162, 17.328], [10.887, 7.859, 23.297], [3.882, 7.86, 23.29], [9.132, 1.315, 22.912], [3.88, 2.613, 23.282], [10.829, 6.527, 19.343], [9.477, 7.55, 16.084], [10.881, 2.611, 23.288], [5.632, -0.158, 21.524], [2.696, 6.411, 17.497], [10.596, 1.347, 19.03], [7.553, 8.88, 19.751], [8.645, 6.524, 17.637], [2.159, 7.271, 19.31], [3.334, 2.575, 15.853], [5.634, 5.095, 21.519], [0.746, 8.557, 16.523], [7.38, 2.612, 23.278], [3.899, 3.374, 19.623], [3.88, 9.229, 21.816], [7.194, -0.371, 18.288], [3.887, 5.418, 23.336], [7.465, 3.917, 19.562], [9.134, -0.162, 21.528], [3.267, 8.983, 19.155], [3.66, 8.89, 15.833], [10.862, 3.697, 19.638], [3.882, 0.172, 23.338], [8.462, -0.047, 13.546], [2.13, -0.16, 21.529], [5.63, 2.568, 21.324], [7.382, 9.229, 21.816], [5.279, 0.627, 18.779], [7.384, 5.418, 23.335], [5.624, 3.568, 17.595], [9.138, 2.563, 21.326], [9.135, 5.091, 21.524], [9.326, 7.78, 19.275], [5.878, 2.462, 19.274], [5.631, 1.318, 22.908], [5.635, 6.564, 22.914], [10.883, 5.416, 23.34], [10.884, 3.978, 21.812], [7.01, 5.376, 15.573], [2.134, 6.563, 22.918], [2.625, 3.556, 17.444], [7.385, 7.86, 23.288], [10.875, 9.111, 19.517], [5.633, 7.817, 21.332], [7.38, 0.172, 23.336], [4.06, 5.072, 18.209], [0.721, 5.139, 13.242], [2.565, 1.1, 14.552], [2.287, 7.182, 15.582], [4.501, 0.993, 16.202], [6.151, 1.495, 15.171], [4.608, 0.967, 11.754], [5.603, 4.865, 14.073], [8.044, 2.412, 14.83], [7.316, 0.932, 16.59], [2.328, 2.158, 12.068], [7.172, 9.274, 13.821], [9.164, 2.603, 19.355], [5.712, -0.063, 14.208], [4.308, 6.038, 15.206], [5.782, 6.135, 17.842], [5.827, 7.345, 16.052], [0.61, 8.606, 11.951], [3.864, 10.128, 14.434], [1.953, 6.965, 13.454], [9.968, 1.024, 16.379]]}, "run_times": ["melt and quench of 2 cells with the learned potential PET-MAD, 64 runs (164 atoms): 2,019 to 6,539 s each on 4 vCPUs (AMD EPYC, Intel Xeon).", "r²SCAN relaxation, 128 runs (164 atoms): 152 to 1,283 s each on 16 vCPUs (AMD EPYC, Intel Xeon).", "HSE06 single point, 3 runs (164 atoms): 629 to 732 s each on 16 vCPUs (AMD EPYC)."]}